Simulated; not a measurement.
{"step": "C2H6* → 2 CH3*", "face": "Al₃Ti(110)", "about": "Part of a network of reactions for the thermal atomic layer deposition of Al3Ti on itself. The slab was cut from the crystal at rev-vdW-DF2's lattice (a = 3.833, c = 8.610 Å), and is 8.1 Å thick, with its lowest 57% of atoms held and Al outermost. In rev-vdW-DF2 it had the lowest surface energy of 23 endings of 9 low-index faces that aren't polar, each in its smallest cell, at chemical potentials midway between those of the film's equilibria with its two neighbouring solids. In rev-vdW-DF2's tests of this slab with Cl, CO and an adatom, a finer k-mesh than the energies' moved an energy of adsorption by up to 0.03 eV (1.9%), a wider cell (where the site was the same) by 0.007 eV (0.5%), and more held layers by 0.07 eV (4.5%), where the percentages are of those energies' mean size.", "method": "Plane-wave PAW DFT in our DFT code. rev-vdW-DF2 made the structures and vibrations, from starts that learned potentials proposed, and r²SCAN+rVV10, optB88-vdW and RPBE are single points on those structures. optB88-vdW is close kin to rev-vdW-DF2, so their agreement shows little, and RPBE has no dispersion, so it binds large fragments too weakly. A star marks what is adsorbed. Each fragment is alone in its cell on a clean face, where a film that grows is crowded and rough. Energies are electronic, with no zero-point energy unless they say so. The slab is Al66Ti18, with its lowest 48 atoms held, in a cell of 1.40 nm² by 25 Å, with a dipole correction. Its k-mesh is 2×2 shifted for structures and 3×3 shifted for energies, which are extrapolated from a Gaussian smearing of 0.2 eV. Each energy had a search for lower electronic states. rev-vdW-DF2's also tested for a magnet, and the other methods have spin only where it found one. Wavenumbers are with the slab held still, so by the reduced mass the stretch of a bond to one of its atoms is too low, by up to about half where that atom is much the lighter. Reactants and products are each at their lowest found, and apart, from runs that aren't among those timed here. Free molecules and solids were relaxed in rev-vdW-DF2 too, in cells and meshes of their own, and each method has one cutoff for them and the slab. Atoms count as bonded within 1.22 times the sum of their covalent radii plus 0.1 Å, and hollows of different stacking aren't told apart.", "search": "The learned potential PET-MAD began 18 scans and 40 guesses with the bonds half made, and refined the lowest, which it also tried at 24 other places. Another learned potential climbed from 32 copies of the lowest tops. DFT tried 2 of the lowest paths, and a lower one may exist. Moves between sites and conformers are taken to be faster than the step. One calculator jumped between all these structures, which is the likely cause of any warning on its trajectory's energy.", "known_errors": ["Against 15 barriers of small molecules on Ru, Rh, Ir and NiAl, derived from measurements (three are those of functionals that match molecular beams, one of them RPBE), the mean absolute error was 0.41 eV (46% of the mean size) in rev-vdW-DF2, 0.50 (55%) in r²SCAN+rVV10, 0.35 (39%) in optB88-vdW and 0.16 (18%) in RPBE. On average rev-vdW-DF2 put the 7 from the gas 0.56 eV (77%) too low, the 5 splittings on the surface 0.29 eV (31%) too low and the 3 recombinations 0.28 eV (22%) too high. In rev-vdW-DF2, 29 differences between them of over 0.2 eV (0.87 on average) were 58% off, and 86% had the right sign. So rev-vdW-DF2 missed our pass mark (0.2 eV and 25%, with differences under 50% off and 85% right in sign). RPBE met it. Trends between faces are barely tested. No measured case had a halogen, a precursor or a large ligand, or was on Mo or a silicide.", "A random 162 steps were searched again on PET-MAD alone, about three times as hard and from another seed. In rev-vdW-DF2 its top was over 0.1 eV lower (about 14% of a typical barrier) in 24, and that much higher in 11. Only 10 of the lower ones were converged saddles that lead to the products, and those were at most 0.5 eV lower.", "As a test of the program alone, VASP made r²SCAN+rVV10 single points on the same structures for 1099 steps of smaller fragments without spin. Its barriers differed from our DFT code's by a mean 0.004 eV (0.6% of their mean size), and by at most 0.03."], "outcome": "The top is a saddle that was converged on DFT's forces, with a negative curvature along its mode. DFT relaxations from its two sides gave the structures before and after it. Those could stop at 0.05 eV/Å, so either may be a shelf and no true minimum.", "top_above_the_reactants_eV": {"rev-vdW-DF2": 2.65, "r²SCAN+rVV10": 2.81, "optB88-vdW": 2.67, "RPBE": 2.9, "range": "0.25 eV, 9% of their mean size (0.16 eV without RPBE)"}, "top_above_the_free_molecule_eV": {"rev-vdW-DF2": 2.45, "r²SCAN+rVV10": 2.61, "optB88-vdW": 2.42, "RPBE": 2.98, "range": "0.56 eV, 21% of their mean size (0.19 eV without RPBE)", "signs": "agree"}, "reaction_energy_eV": {"rev-vdW-DF2": 0.53, "r²SCAN+rVV10": 0.57, "optB88-vdW": 0.46, "RPBE": 0.62, "range": "0.16 eV, 29% of their mean size (0.11 eV without RPBE)", "signs": "agree"}, "rates": {"about": "By transition-state theory, at kT/h over the highest in free energy of the top and the two sides, with no tunnelling, diffusion or count of equivalent paths. Where two fragments meet, a constant is per site, and is to be multiplied by both coverages. The adsorbate's atoms vibrate harmonically on a rigid slab, with imaginary modes and those under 50 cm⁻¹ raised to that, which understates the entropy of what is loosely bound.", "°C": [200, 300, 400], "forward": {"rev-vdW-DF2_zero_point_change_to_the_top_eV": -0.14, "rev-vdW-DF2_prefactor_over_the_top_at_300_°C_per_s": "3.2e+11", "log10_rate_constant_per_s": {"rev-vdW-DF2": [-15.4, -10.6, -7.3], "r²SCAN+rVV10": [-17.0, -12.0, -8.4], "optB88-vdW": [-15.5, -10.7, -7.4], "RPBE": [-17.9, -12.7, -9.1], "range": [2.5, 2.1, 1.8], "range_without_RPBE": [1.6, 1.4, 1.1]}}, "backward": {"rev-vdW-DF2_zero_point_change_to_the_top_eV": 0.01, "rev-vdW-DF2_prefactor_over_the_top_at_300_°C_per_s": "3.4e+11", "log10_rate_constant_per_s": {"rev-vdW-DF2": [-11.2, -7.2, -4.5], "r²SCAN+rVV10": [-12.5, -8.3, -5.3], "optB88-vdW": [-12.1, -8.0, -5.1], "RPBE": [-12.8, -8.6, -5.6], "range": [1.6, 1.4, 1.1], "range_without_RPBE": [1.3, 1.1, 0.8]}}, "from_the_gas": {"about": "Of an ideal gas that is trapped at every collision, and then either leaves or takes this step, on 15 sites a nm².", "collisions_per_site_and_s_at_10_Pa": [15000.0, 13000.0, 12000.0], "log10_chance_per_collision": {"rev-vdW-DF2": [-27.3, -22.7, -19.5], "r²SCAN+rVV10": [-29.0, -24.1, -20.7], "optB88-vdW": [-26.9, -22.4, -19.2], "RPBE": [-32.9, -27.3, -23.4], "range": [6.0, 4.9, 4.2], "range_without_RPBE": [2.1, 1.7, 1.5]}}}, "in_rev-vdW-DF2": {"apart": {"C2H6*": "no bond to the slab", "CH3*": "C to 1 Al"}, "along_the_path": {"before": {"eV_against_the_top_on_the_structures_mesh": -2.61, "parting_C1–C5_Å": 1.53, "bonded": "no bond to the slab"}, "top": {"eV_against_the_top_on_the_structures_mesh": 0.0, "parting_C1–C5_Å": 2.22, "bonded": "C to 1 Al (×2)"}, "after": {"eV_against_the_top_on_the_structures_mesh": -1.39, "parting_C1–C5_Å": 3.06, "bonded": "C to 1 Al (×2)"}}, "at_the_top": {"bonds_to_the_slab_Å": {"C1–Al(s)": [2.28], "C5–Al(s)": [2.32]}, "own_bonds_Å": {"C1–H2": 1.1, "C1–H3": 1.09, "C1–H4": 1.09, "C5–H6": 1.1, "C5–H7": 1.09, "C5–H8": 1.09}, "bader_charge_e": -0.49, "bader_charges_e": {"C1": -0.35, "H2": 0.03, "H3": 0.03, "H4": 0.03, "C5": -0.32, "H6": 0.03, "H7": 0.04, "H8": 0.03}, "work_function_eV": {"clean": 4.3, "with_it": 4.02}, "largest_move_of_a_slab_atom_Å": 0.3, "wavenumbers_cm-1": "582i 62 92 101 119 242 262 280 583 651 750 757 1078 1107 1354 1366 1377 1394 2877 2919 3036 3058 3107 3114", "structure_Å": "C1 0.00 0.00 2.32; H2 -0.34 0.84 1.69; H3 -0.74 -0.23 3.10; H4 1.00 0.20 2.72; C5 0.27 -2.21 2.31; H6 0.90 -2.90 1.73; H7 -0.75 -2.56 2.41; H8 0.75 -1.96 3.26; Al(s) 0.14 -1.05 0.30"}}, "notes": ["No barrier was sought between the gas and its adsorbed state."], "run_times": ["a search for a fragment's poses with the learned potential PET-MAD (92 atoms): 181 s on 16 vCPUs (Intel Xeon).", "a search for a step's saddles with the learned potential PET-MAD (92 atoms): 788 s on 16 vCPUs (Intel Xeon).", "rev-vdW-DF2 search for a saddle and its ends in our DFT code, with the learned potential PET-MAD choosing the steps, 2 runs (92 atoms): 514 to 635 s each on 16 vCPUs (AMD EPYC).", "rev-vdW-DF2 relaxation of a slab in our DFT code (84 atoms): 22 s on 16 vCPUs (AMD EPYC).", "rev-vdW-DF2 single point on a slab in our DFT code, with a search for lower electronic states, 3 runs (84 to 92 atoms): 16 to 228 s each on 16 vCPUs (AMD EPYC).", "r²SCAN+rVV10 single point on a slab in our DFT code, with a search for lower electronic states, 2 runs (84 to 92 atoms): 87 to 138 s each on 16 vCPUs (AMD EPYC).", "optB88-vdW single point on a slab in our DFT code, with a search for lower electronic states, 2 runs (84 to 92 atoms): 23 to 38 s each on 16 vCPUs (AMD EPYC).", "RPBE single point on a slab in our DFT code, with a search for lower electronic states, 2 runs (84 to 92 atoms): 21 to 49 s each on 16 vCPUs (AMD EPYC, Intel Xeon).", "searches for saddles and their ends with a learned potential, and not DFT (92 atoms): 18 s on one shared H100.", "rev-vdW-DF2 force constants of an adsorbate by finite differences in our DFT code, 2 runs (92 atoms): 618 to 699 s each on 16 vCPUs (AMD EPYC, Intel Xeon)."]}